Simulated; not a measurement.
{"formula": "Y2NICl2", "space_group": "C2/m", "property": "band gap", "method": {"name": "HSE06, without phonons or spin–orbit coupling, but for the values that name the coupling", "program": "dft", "known_error": "In our tests on 150 semiconductors to which it gave 1 to 4 eV, HSE06 missed the measured gap by 0.3 eV on average, and was up to about 1 eV too narrow in ionic ones."}, "notes": ["The change that spin–orbit coupling makes to the gap is from HSE06 made self-consistent with it.", "In our tests on 16 gaps under 4 eV, HSE06 with the coupling was 0.2 eV narrower than measured on average, and it can be 1 eV narrower in an ionic crystal.", "Coordinates of k are in the reciprocal axes of the conventional cell."], "caution": "The crystal's structure or ground state is in some doubt; see the notes after the results.", "values": {"band_gap_eV": 2.86, "gap_type": "indirect", "valence_top_at": "zone-boundary point k = (0, 0, 0.5)", "conduction_bottom_at": "Γ", "least_direct_gap_eV": 2.89, "least_direct_gap_at": "zone-boundary point k = (0, 0, 0.5)", "band_gap_with_spin_orbit_eV": 2.74, "least_direct_gap_with_spin_orbit_eV": 2.77}, "structure": {"cell": {"a": 19.086, "b": 3.854, "c": 12.171, "beta": 133.01}, "sites": [["Y", "4i", 0.0798, 0, 0.1875], ["Y", "4i", 0.3576, 0, 0.0039], ["N", "4i", 0.0805, 0, 0.0061], ["I", "4i", 0.2472, 0, 0.6525], ["Cl", "4i", 0.1648, 0, 0.8469], ["Cl", "4i", 0.4632, 0, 0.7079]], "relaxed_in": "r²SCAN+rVV10", "starting_structure": "a calculated one, made by putting other elements into a structure from the Materials Project or the Crystallography Open Database and relaxing it with the learned potential PET-OMat"}, "ground_state": {"method": "r²SCAN+rVV10", "program": "dft", "energy_above_hull_meV_per_atom": 41, "band_gap_eV": 2.19, "band_gap_with_spin_orbit_eV": 2.15, "magnetic_order": "none"}, "notes_on_the_results": {"notes": ["The remaining notes are on the crystal's structure and ground state.", "The crystal's relaxation moved far from the starting structure."]}, "run_times": {"this_property": ["HSE06 single point with band energies, 2 runs (12 atoms): 16 s (24 k-points, bands at 1 k-point) and 19 s (36 k-points, bands at 3 k-points) on 16 vCPUs (AMD EPYC).", "HSE06+SOC single point with band energies (12 atoms, 24 k-points, bands at 1 k-point): 50 s on 32 vCPUs (AMD EPYC).", "Together these used 36 vCPU-minutes."]}}